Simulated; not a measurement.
{"formula": "La5CoRe3O16", "space_group": "P-1", "property": "effective masses", "method": {"name": "r²SCAN+U without spin–orbit coupling or phonons, as the bare bands' conductivity masses, averaged over each edge's carriers at 300 K", "program": "The DFT code and BoltzTraP2 26.3.1"}, "notes": ["A carrier's mass is the harmonic mean over directions.", "The distance to the next band is the least at one k-point, among the states within 0.1 eV of the edge.", "A density-of-states mass is that of one band with both spins which would hold as many carriers.", "Spin–orbit coupling on its heavy atoms can change the masses markedly.", "The moments are held in their order, which a real crystal may have lost at 300 K. Another order, even of nearly the same energy, can halve or double a heavy mass.", "These masses can depend strongly on the U, and with the same U two codes differed by a quarter in one of our tests. Real carriers in such a crystal may hop as small polarons, which are left out.", "Coordinates of k are in the reciprocal axes of the conventional cell.", "The remaining notes are on the crystal's structure and ground state.", "The magnetic orders were compared without spin–orbit coupling, which is strong on Re, and can change which is lowest.", "r²SCAN+U can choose the wrong magnetic order, or give one to a crystal that really has none."], "caution": "Some of these results are doubtful; see the notes after them.", "values": {"electron_mass_mₑ": 10, "electron_masses_by_direction_mₑ": {"at 23° from [1−10]": 6.1, "at 12° from [11−1]": 14, "at 29° from the normal to the bc plane": 20}, "electron_density_of_states_mass_mₑ": 7.8, "effective_density_of_conduction_states_at_300_K_per_cm3": 5.5e+20, "conduction_bottom_at": "near k = (0.32, 0.42, −0.52)", "distance_to_the_next_conduction_band_of_its_spin_eV": 0.0, "distance_to_the_conduction_bottom_of_the_other_spin_eV": 0.04, "hole_mass_mₑ": 7.9, "hole_masses_by_direction_mₑ": {"at 11° from c": 4.5, "at 21° from [1−10]": 10, "at 21° from [110]": 17}, "hole_density_of_states_mass_mₑ": 3.7, "effective_density_of_valence_states_at_300_K_per_cm3": 1.8e+20, "valence_top_at": "zone-boundary point k = (0.5, 0.5, −0.5)", "distance_to_the_next_valence_band_of_its_spin_eV": 0.15, "distance_to_the_valence_top_of_the_other_spin_eV": 0.29}, "structure": {"cell": {"a": 5.644, "b": 5.649, "c": 10.184, "alpha": 93.53, "beta": 93.4, "gamma": 90.55}, "sites": [["La", "1a", 0, 0, 0], ["La", "2i", 0.0322, 0.5048, 0.7039], ["La", "2i", 0.4873, 0.9727, 0.3029], ["Co", "1h", 0.5, 0.5, 0.5], ["Re", "1b", 0, 0, 0.5], ["Re", "2i", 0.4448, 0.4436, 0.1046], ["O", "2i", 0.0708, 0.073, 0.6849], ["O", "2i", 0.1805, 0.2853, 0.4659], ["O", "2i", 0.2265, 0.2213, 0.1747], ["O", "2i", 0.229, 0.6956, 0.1341], ["O", "2i", 0.3018, 0.8084, 0.4973], ["O", "2i", 0.2968, 0.7648, 0.8659], ["O", "2i", 0.3104, 0.3055, 0.935], ["O", "2i", 0.4546, 0.4561, 0.7]], "relaxed_in": "r²SCAN+U (U = 2.3 eV on Co)", "starting_structure": "a measured one from the Crystallography Open Database"}, "ground_state": {"method": "r²SCAN+U", "program": "dft", "energy_above_hull_meV_per_atom": 12, "magnetic_order": "ferrimagnetic", "kind_of_order_is_decided_in_this_method": false}, "notes_on_the_results": {"notes": ["The conduction band comes within 0.02 eV of its bottom at the zone-boundary point k = (0.5, 0.5, −0.5) too.", "HSE06 puts the conduction bottom at Γ, so the electrons' masses may differ from these.", "The gap of these bands, 0.46 eV, is well under HSE06's, 1.44, but HSE06 can overstate the gaps of such compounds, so either may be the nearer.", "The real crystal may be a metal, without these band edges.", "The remaining notes are on the crystal's structure and ground state.", "The magnetic order is undecided, since the lowest states are too close to rank with confidence.", "The gap depends on the order: in r²SCAN+U and on the same k-points, another state, with opposed spins and no net moment, has a gap that is 0.06 eV wider.", "The crystal has moments on Re, which has no U, and in our tests on such compounds the gap in r²SCAN+U was typically a third of HSE06's."], "on_the_method": {"known_error": "We have no test on magnets or on bands as narrow as its electrons' and holes', whose masses depend strongly on the functional and the U, and whose real carriers often hop as small polarons."}}, "run_times": {"this_property": ["r²SCAN+U single point with band energies, 6 runs (25 atoms, 128 k-points, spin-polarised): from 39 s (bands at 1 k-point) to 2.5 min (bands at 320 k-points) on 16 vCPUs (AMD EPYC), summing to 10 min.", "BoltzTraP2, band interpolation and Boltzmann transport (25 atoms, 9 bands, 460 irreducible k-points): 8 s on 4 vCPUs (AMD EPYC).", "Together these used 2.8 vCPU-hours."]}}